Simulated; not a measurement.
{"formula": "LiMg4Ru2H13", "space_group": "P6_3/mmc", "property": "phonon spectrum", "method": {"name": "harmonic phonons by finite displacements in r²SCAN", "program": "Our DFT code for the forces and phonopy 4.13 for the interpolation, with our own scripts for the force constants and sums", "known_error": "In our tests of r²SCAN, 11 of 136 crystals with a measured structure had an imaginary mode, and in 7 crystals whose lowest mode was at 20i to 73i cm⁻¹, VASP's lay within 9 cm⁻¹ of it."}, "notes": ["The force constants are from frozen waves at 4 distinct wavevectors, on a superlattice that is at least 9 Å across.", "The LO–TO splitting is from Born charges and ε∞ found by perturbation theory in our DFT code with r²SCAN.", "The zone's boundary is listed only where a wave doubles the cell.", "The dispersion's lines are in the reciprocal axes of the conventional cell, and run from Γ up to the wave that doubles the primitive cell. A point with * is interpolated, which is least sure for the lowest branches, and can make a real mode imaginary. At ζ = 0 the longitudinal modes have their shift for that direction. On a superlattice under 10 Å across, a low mode with * can be off by half or more, as one was in our test of HfVGe. Only the lowest and the highest modes are listed, and … stands for the rest.", "A negative frequency is an imaginary one.", "The remaining notes are on the crystal's structure and ground state.", "The gap in r²SCAN is typically 20 to 30% too narrow, by our tests."], "caution": "Some of these results are doubtful; see the notes after them.", "structure": {"cell": {"a": 4.673, "c": 18.259}, "sites": [["Li", "2c", "1/3", "2/3", 0.25], ["Mg", "4e", 0, 0, 0.149], ["Mg", "4f", "1/3", "2/3", 0.5526], ["Ru", "4f", "1/3", "2/3", 0.1044], ["H", "2b", 0, 0, 0.25], ["H", "12k", 0.1653, 0.3306, 0.0515], ["H", "12k", 0.5007, 1.0014, 0.6596]], "relaxed_in": "r²SCAN", "starting_structure": "a calculated one from the Materials Cloud three-dimensional crystals database, as copied in the data set Massive Atomic Diversity"}, "values": {"has_imaginary_modes": true, "most_imaginary_frequency_cm-1": -175, "most_imaginary_at": "Γ", "highest_frequency_cm-1": 2024, "optical_frequencies_at_gamma_cm-1": [-175, -174, 54, 54, 79, 79, 91, 91, 95, 121, 121, 129, 129, 131, 172, 182, 183, 186, 186, 186, 186, 189, 189, 193, 193, 209, 215, 215, 215, 216, 216, 218, 218, 218, 218, 220, 226, 226, 235, 235, 251, 257, 293, 318, 324, 335, 335, 347, 347, 430, 460, 551, 551, 553, 553, 711, 711, 736, 736, 791, 791, 791, 791, 802, 802, 802, 802, 819, 819, 820, 820, 830, 830, 830, 830, 852, 852, 854, 854, 854, 855, 855, 855, 857, 857, 865, 867, 898, 899, 906, 907, 1634, 1697, 1725, 1725, 1728, 1728, 1744, 1744, 1747, 1747, 1802, 1823, 1840, 1841, 1963, 1963, 1963, 1963, 1980, 1980, 1980, 1980, 1998, 1998, 2020, 2020], "frequencies_at_zone_boundary_cm-1": {"A": [-174, -174, 33, 33, 33, 33, 56, 56, 87, 87, 87, 87, 126, 126, 126, 126, 157, 157, 183, 183, 185, 185, 185, 185, 191, 191, 191, 191, 211, 211, 215, 215, 215, 215, 218, 218, 218, 218, 230, 230, 230, 230, 250, 250, 298, 298, 322, 322, 341, 341, 341, 341, 460, 460, 552, 552, 552, 552, 711, 711, 736, 736, 791, 791, 791, 791, 802, 802, 802, 802, 819, 819, 819, 819, 830, 830, 830, 830, 853, 853, 853, 853, 854, 854, 857, 857, 857, 857, 866, 866, 899, 899, 907, 907, 1697, 1697, 1726, 1726, 1726, 1726, 1746, 1746, 1746, 1746, 1823, 1823, 1841, 1841, 1963, 1963, 1963, 1963, 1980, 1980, 1980, 1980, 1998, 1998, 2020, 2020], "M": [-92, -36, 98, 114, 119, 125, 130, 136, 144, 146, 149, 151, 155, 156, 156, 157, 161, 165, 167, 179, 189, 189, 190, 191, 196, 209, 216, 218, 222, 230, 231, 232, 234, 238, 238, 239, 278, 285, 294, 297, 305, 323, 331, 342, 378, 380, 427, 429, 433, 433, 445, 447, 481, 486, 558, 559, 589, 598, 735, 735, 741, 742, 761, 762, 774, 774, 791, 793, 796, 797, 797, 802, 804, 808, 809, 810, 812, 812, 823, 824, 831, 831, 832, 835, 842, 843, 844, 846, 857, 859, 873, 873, 877, 878, 1614, 1614, 1721, 1724, 1724, 1726, 1738, 1741, 1741, 1744, 1791, 1794, 1827, 1829, 1967, 1968, 1978, 1978, 1981, 1981, 1988, 1988, 1994, 1994, 2024, 2024], "L": [-73, -73, 104, 104, 123, 123, 136, 136, 144, 144, 148, 148, 157, 157, 158, 158, 162, 162, 178, 178, 185, 185, 191, 191, 203, 203, 216, 216, 225, 225, 232, 232, 236, 236, 239, 239, 281, 281, 296, 296, 313, 313, 338, 338, 379, 379, 428, 428, 433, 433, 446, 446, 483, 483, 559, 559, 594, 594, 735, 735, 741, 741, 761, 761, 774, 774, 791, 791, 797, 797, 798, 798, 807, 807, 809, 809, 812, 812, 823, 823, 832, 832, 833, 833, 843, 843, 845, 845, 858, 858, 873, 873, 877, 877, 1614, 1614, 1722, 1722, 1725, 1725, 1740, 1740, 1742, 1742, 1792, 1792, 1828, 1828, 1967, 1967, 1978, 1978, 1981, 1981, 1988, 1988, 1994, 1994, 2024, 2024]}, "dispersion_cm-1": {"(ζ, 0, 0)": {"ζ = 0": [-175, -174, 0, 0, 0, 54, 54, 79, 79, 91, 91, 95, 121, 121, 129, 131, 147, 172, 182, 183, 186, 186, "…", 1981, 1998, 1998, 2020, 2020], "ζ = 1/4*": [-49, 76, 79, 88, 90, 90, 108, 109, 110, 125, 130, 130, 132, 142, 147, 154, "…", 1992, 2007, 2008, 2013, 2014], "ζ = 1/2": [-92, -36, 98, 114, 119, 125, 130, 136, 144, 146, 149, 151, 155, 156, 156, "…", 1988, 1994, 1994, 2024, 2024]}, "(ζ, ζ, 0)": {"ζ = 0": [-175, -174, 0, 0, 0, 54, 54, 79, 79, 91, 91, 95, 121, 121, 129, 131, 147, 172, 182, 183, 186, 186, "…", 1981, 1998, 1998, 2020, 2020], "ζ = 1/3*": [67, 67, 122, 122, 132, 136, 136, 141, 144, 144, 146, 146, 167, 168, 174, 174, 177, 179, 179, 180, 184, 184, 187, 187, 187, "…", 1980, 1980, 1996, 1996, 1999, 1999, 2012, 2012], "ζ = 1/2": [-92, -36, 98, 114, 119, 125, 130, 136, 144, 146, 149, 151, 155, 156, 156, "…", 1988, 1994, 1994, 2024, 2024]}, "(0, 0, ζ)": {"ζ = 0": [-175, -174, 0, 0, 0, 54, 54, 79, 79, 91, 91, 95, 121, 121, 129, 129, 131, 172, 182, 183, 186, 186, 186, 186, "…", 1980, 1980, 1998, 1998, 2020, 2020], "ζ = 1/4*": [-175, -174, 17, 17, 29, 47, 47, 81, 82, 82, 90, 90, 123, 123, 128, 128, 141, 168, 182, 183, 185, 185, "…", 1980, 1980, 1998, 1998, 2020, 2020], "ζ = 1/2": [-174, -174, 33, 33, 33, 33, 56, 56, 87, 87, 87, 87, 126, 126, 126, 126, 157, 157, 183, 183, 185, 185, 185, 185, 191, 191, 191, 191, 211, 211, 215, 215, 215, 215, 218, 218, 218, 218, 230, 230, 230, 230, 250, 250, 298, 298, "…", 1841, 1841, 1963, 1963, 1963, 1963, 1980, 1980, 1980, 1980, 1998, 1998, 2020, 2020]}}, "density_of_states": {"bin_width_cm-1": 200, "percent_of_modes": [21, 19, 8, 10, 20, 0, 0, 0, 10, 9, 2], "percent_imaginary": 0.7}, "mean_frequency_cm-1": null, "zero_point_energy_meV_per_atom": null, "vibrational_entropy_J_per_K_mol_atoms": null, "isochoric_heat_capacity_J_per_K_mol_atoms": null}, "ground_state": {"method": "r²SCAN", "program": "our DFT code", "energy_above_hull_meV_per_atom": 0, "magnetic_order": "none"}, "notes_on_the_results": {"notes": ["There are imaginary modes at 4 of the 4 wavevectors that were calculated. The lowest calculated mode is 175i cm⁻¹ at Γ. It has 100% of its kinetic energy on H, and moves the atoms mostly perpendicular to c. H moves furthest. So the crystal would distort at 0 K, unless zero-point motion prevents it. Heat can make such a structure stable, which harmonic phonons can't show.", "The optical frequencies at Γ are without the shift of the longitudinal modes, which takes none above the highest.", "The sums over the modes don't count as values, since they need every mode to be real. With every imaginary mode, which is 0.7% of all, taken as a real one of the same size, the sums over the zone give a mean frequency of 769 cm⁻¹, a zero-point energy of 143.1 meV per atom, and at 298 K an entropy of 13.0 and a heat capacity of 12.9 J/(K·mol of atoms). The lowest gap in the spectrum runs from 486 to 551 cm⁻¹."]}, "run_times": {"this_property": ["Our DFT code, r²SCAN single point (40 atoms, 72 k-points): 17 s on 4 vCPUs (AMD EPYC).", "Our DFT code, r²SCAN single point, 62 runs: from 10 s (40 atoms, 72 k-points) to 48 s (80 atoms, 36 k-points) on 16 vCPUs, summing to 33 min.", "Our DFT code, r²SCAN DFPT permittivity and Born charges with their ground state (40 atoms, 50 k-points, further k-points of its own for the field's response): 17 s on 16 vCPUs (AMD EPYC).", "phonopy, phonon spectrum and thermal properties from given force constants (40 atoms): 14 s on 4 vCPUs (AMD EPYC).", "phonopy, phonon density of states from given force constants (40 atoms): 6 s on 4 vCPUs (AMD EPYC).", "phonopy, phonon dispersion from given force constants (40 atoms): 3 s on 4 vCPUs (AMD EPYC).", "Together these used 8.9 vCPU-hours."]}}